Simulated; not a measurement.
{"formula": "BaNb2O6", "space_group": "Pbam", "property": "point defect", "of": {"defect": "K on Ba's site"}, "method": {"name": "r²SCAN supercell at one k-point, searched from several starting structures in PBEsol, relaxed in VASP, given its energies by single points in our DFT code, corrected for its size, and set against HSE06's band edges", "program": "VASP 6.6.1 for the supercells' structures, with our DFT code for their energies, our DFT code for the band edges and the permittivity, and pydefect 0.10.1 for the correction", "known_error": "Twenty-four acceptors' levels were 0.26 eV from measured ones on average, and mostly too deep, and localised holes were up to 0.8 eV too deep; formation energies were 0.5 eV off for Schottky and Frenkel pairs, nearly all in halides, and a like calculation of neutral oxygen vacancies was 0.8 eV off. All those tests but the oxygen vacancies' had VASP's energies for the supercells, and not our DFT code's. The cells weren't relaxed again in our DFT code, which would usually change the energies only slightly."}, "notes": ["Only the nearest neighbours are listed, so longer bonds may be left out. In such a compound of Nb, HSE06's gap may be too wide as well as too narrow, and the levels' depths err with it. The edges' error also passes into the formation energies of charged states, and of those with a shallow or localised carrier.", "The remaining notes are on the crystal's structure and ground state.", "A measured crystal that otherwise matches it is reported with a distortion to a lower symmetry, which the calculated one lacks.", "In a wide-gap oxide of Ti, V, Nb, Ta, Mo or W, the gap in r²SCAN is typically 0 to 15% below the measured edge of absorption, by our tests."], "caution": "Some of these results are doubtful; see the notes after them.", "values": {"host_band_gap_eV": 4.08, "stable_charges": null, "transition_levels": [{"charges": "+2/+1", "above_valence_band_eV": null, "below_conduction_band_eV": null}, {"charges": "+1/0", "above_valence_band_eV": null, "below_conduction_band_eV": null}, {"charges": "0/-1", "above_valence_band_eV": null, "below_conduction_band_eV": null}], "formation_energy_with_fermi_level_at_valence_band_top_eV": {"+2": null, "+1": null, "0": null, "-1": 2.27}, "formation_energy_with_fermi_level_in_mid_gap_eV": 0.24, "growth_for_these_energies": {"favours_the_defect": "most", "chemical_potentials_from_elements_at_0_K_eV": {"K": -3.15, "Ba": -6.61}, "in_equilibrium_with": ["O₂ gas at 1000 K and 1 bar", "solid KNb₅O₁₃ from the Materials Project", "solid KNbO₃ from the Materials Project"]}, "unpaired_electrons": {"+2": null, "+1": 0, "0": 1, "-1": 0}}, "structure": {"cell": {"a": 6.13, "b": 10.47, "c": 3.897}, "sites": [["Ba", "2a", 0, 0, 0], ["Nb", "4h", 0.0447, 0.3483, 0.5], ["O", "4g", 0.0925, 0.3483, 0], ["O", "4h", 0.1136, 0.8048, 0.5], ["O", "4h", 0.1955, 0.5397, 0.5]], "relaxed_in": "r²SCAN", "starting_structure": "a measured one from the Crystallography Open Database"}, "ground_state": {"method": "r²SCAN", "program": "our DFT code", "energy_above_hull_meV_per_atom": 0, "magnetic_order": "none"}, "notes_on_the_results": {"notes": ["Charges from +3 to −1 were calculated, in a supercell of 72 atoms whose images lie 9.9 Å apart. There, at one mean-value k-point, away from Γ, VASP relaxed twelve defect structures with PBEsol, and then, with r²SCAN, the best at each charge that the defect held. A relaxation stops, often at its first step in the second functional, once it is predicted to gain under 4 meV more in the first or 8 meV in the second, and that gain is counted. One that runs out of steps may have up to 50 meV left. The size correction (after Kumagai and Oba) uses a static permittivity of 17 to over 200 by axis.", "Aligned by the mean electrostatic potential, HSE06's valence-band top lies 0.71 eV below r²SCAN's, and its conduction-band bottom 0.34 eV above r²SCAN's, whose gap is 3.04 eV with the supercell's settings. Unless it is said below, a deep level stays put while those edges move, so its depth changes by that edge's shift.", "The formation energies and levels are from single points in our DFT code with r²SCAN, at the same k-point, on the structures that VASP relaxed: the perfect cell's and the defect's at charges of +3, +2, +1 and −1, and also as the trapped hole distorts it. The elements' energies are our DFT code's too, as the chemical potentials are. The structures, the spins, the orbitals that decide which states count and the relaxation that follows a capture are VASP's. So are r²SCAN's own gap and band edges above, and the energy by which the perfect crystal traps a carrier, which therefore compares only roughly with the energies here.", "At a charge of −1, it has 10 O at 2.74 to 3.02 Å, where Ba had 10 O at 2.73 to 2.96 Å. At a charge of +2, with one unpaired electron and 78% of the atoms' spin on two O, it has 9 O at 2.54 to 2.94 Å, where Ba had 10 O at 2.73 to 2.96 Å, and lies 0.4 Å off the site, and one O atom has moved 1.1 Å towards the defect's site. At a charge of 0 the defect has the localised hole. 61% of its orbital is on one O, with 22% in all on three more O nearby. The first O's 2 bonds to Nb, of 1.88 to 2.13 Å, lengthen by between 0.01 and 0.17 Å, its bond to Ba, of 2.86 Å, lengthens by 0.03 Å, and its bond to K, of 2.92 Å, lengthens by 0.06 Å.", "At a charge of +1 it or the atoms near it can rearrange, but the best such structure that was found misses being stable by 0.52 eV where it comes nearest: it has 9 O at 2.57 to 2.93 Å, where Ba had 10 O at 2.73 to 2.96 Å.", "The following capture's numbers are only for information, and aren't settled, since the energy of one of its two charges isn't. At a charge of 0 the defect can capture an electron from the conduction-band bottom, which frees 3.53 eV. The atoms then move, by 2.8 amu^½ Å in mass-weighted distance, and give 1.12 eV to phonons, so the emission peaks at 2.41 eV. Of that relaxation, 0.32 eV is the correction for the cell's size, mostly for the ions' polarisation beyond it. The motion and its forces are only those within the cell. By the forces that set off that motion, the phonons' mean energy is 58 meV, and so the Huang–Rhys factor is 19. That makes the band 0.60 eV wide at half its height in the cold, and 0.67 eV at 300 K. The two states' parabolas cross 1.3 eV up, which is the classical barrier to capture without light. Any error in HSE06's gap passes into these energies.", "The closed shell at a charge of +1 came out unstable beside a stable open one, from whose structure it wasn't started. So a lower form or spin of it may have been missed, and its energy and levels aren't settled. A hole traps itself beside it by 0.51 eV, and in the perfect crystal by 0.45 eV, both by VASP, so the defect hardly binds it, and the energy and levels at a charge of 0 aren't counted.", "These numbers aren't settled, and are only for information. With the Fermi level at the valence-band top, the formation energy came out at 1.77 eV at a charge of +1 and 1.73 eV at 0. A localised carrier's energy is from an orbital of the distorted cell without it, and moves with its band edge from r²SCAN to HSE06.", "O₂ is taken as no richer than at 1000 K and 1 bar, and all else is at 0 K. With the Fermi level less than 1.80 eV below the conduction-band bottom its energy is below zero, so it would form until it had pushed the Fermi level back.", "With two or more holes, this defect may have a lower structure than the search found, since two O atoms can then bond, and not every pair was tried. So the values that this is likeliest to change aren't given, and the others are for the structures that were found.", "The remaining notes are on the crystal's structure and ground state.", "The crystal's relaxation began in space group P2_1/c with 18 atoms in the primitive cell, and ended within 0.03 Å of the higher symmetry of space group Pbam."]}, "run_times": {"this_property": ["Our DFT code, r²SCAN single point, 7 runs: from 12 s (18 atoms, 36 k-points) to 2.0 min (72 atoms, 1 k-point, spin-polarised, charged cell) on 4 vCPUs, summing to 6.8 min.", "Our DFT code, r²SCAN single point (18 atoms, 150 k-points): 9 s on 16 vCPUs (AMD EPYC).", "Our DFT code, HSE06 single point with band energies (18 atoms, 30 k-points, bands at 3 k-points): 81 s on 16 vCPUs (Intel Xeon).", "Our DFT code, r²SCAN single point with band energies, 2 runs (18 atoms, 84 k-points): 15 s (bands at 4 k-points) and 23 s (bands at 14 k-points) on 4 vCPUs.", "Our DFT code, r²SCAN DFPT Γ-point phonons, permittivity and Born charges with their ground state (18 atoms, 36 k-points, 36-point k-mesh for the density and further k-points of its own for the field's response): 37 s on 16 vCPUs (AMD EPYC).", "Our DFT code, r²SCAN DFPT Γ-point phonons with their ground state (18 atoms, 150 k-points): 2.1 min on 16 vCPUs (Intel Xeon).", "pydefect, finite-size charge corrections, 22 runs: 2 to 5 s each on 4 vCPUs, summing to 64 s.", "Its runs, timed or not, include those on the perfect crystal, and any on an element, but not those behind its hull of competing phases."]}}